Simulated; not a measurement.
{"formula": "SrNi2Sb2", "space_group": "I4/mmm", "property": "band gap", "method": {"name": "HSE06, without phonons or spin–orbit coupling, but for the values that name the coupling", "program": "dft", "known_error": "In our tests HSE06 closed several narrow gaps, of up to 0.3 eV, and an optical one of 0.75 eV. A zero can also be false where the real crystal has a lower symmetry."}, "caution": "The crystal's structure or ground state is in some doubt; see the notes after the results.", "structure": {"cell": {"a": 4.434, "c": 10.82}, "sites": [["Sr", "2a", 0, 0, 0], ["Ni", "4d", 0, 0.5, 0.25], ["Sb", "4e", 0, 0, 0.359]], "relaxed_in": "r²SCAN", "starting_structure": "a calculated one from the Materials Project"}, "values": {"band_gap_eV": 0.0, "band_gap_with_spin_orbit_eV": 0.0}, "ground_state": {"method": "r²SCAN", "program": "dft", "energy_above_hull_meV_per_atom": 7, "band_gap_eV": 0.0, "band_gap_with_spin_orbit_eV": 0.0, "magnetic_order": "none"}, "notes_on_the_results": {"notes": ["When HSE06 is made self-consistent with spin–orbit coupling, there is still no gap.", "The remaining notes are on the crystal's structure and ground state.", "Another structure of this formula, one built by analogy with a form of SrPd₂Sb₂, in space group P4/nmm, lies 6 meV per atom below the crystal."]}, "run_times": {"this_property": ["HSE06 single point with band energies (5 atoms, 147 k-points, bands at 7 k-points): 51 s on 16 vCPUs (AMD EPYC).", "r²SCAN+SOC single point with band energies (5 atoms, 243 k-points, with a search for the band edges): 43 s on 16 vCPUs (AMD EPYC).", "HSE06+SOC single point with band energies (5 atoms, 147 k-points, bands at 3 k-points): 2.4 min on 16 vCPUs (AMD EPYC).", "Together these used 63 vCPU-minutes."]}}